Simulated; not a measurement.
{"formula": "ZrOS", "space_group": "P4/nmm", "property": "Seebeck coefficient against doping and temperature", "of": {"carriers": "electrons"}, "method": {"name": "Boltzmann equation at a constant relaxation time, on r²SCAN's bands with spin–orbit coupling", "program": "The DFT code and BoltzTraP2 26.3.1", "known_error": "In our only tests with gaps over 1 eV in r²SCAN, on three oxides and TiCoSb, whose gaps reach 2.2 eV, it fell short of all 14 measured coefficients, typically by a third."}, "notes": ["BoltzTraP2 interpolated the bands from 103 k-points that symmetry leaves distinct, and misses further points near the edges by about 2 meV.", "Each mass is that of one parabolic band with as many electrons and the same conductivity or Seebeck coefficient.", "The values without an axis are for grains of all orientations side by side.", "While one sign of carrier conducts, the coefficient depends on how the relaxation time changes with energy, and not on its length. The second set of values has scattering in proportion to the density of states, which in doped crystals missed measurements by more, nearly always falling short, and sometimes had the wrong sign.", "The highest power factor is sought among the dopings of 10¹⁷ to 10²¹ per cm³ that give the coefficient the carriers' own sign, and leave the Fermi level within 0.5 eV of the gap.", "Doping only moves the Fermi level in the static crystal's bands, which is crude at 10²¹ per cm³. Phonon drag and polarons are left out, and whether the crystal can be so doped or so heated isn't calculated.", "The remaining notes are on the crystal's structure and ground state.", "A real form can lie above another if it is made at high pressure or temperature. DFT can also misrank two forms, as r²SCAN puts rutile above anatase, and hcp Co above bcc.", "The gap in r²SCAN is typically 20 to 30% too narrow, by our tests."], "caution": "Some of these results are doubtful; see the notes after them.", "values": {"net_doping_per_cm3": [1e+18, 1e+19, 1e+20, 1e+21], "seebeck_coefficient_microvolt_per_K": {"300 K": [-395, -205, -64, null], "600 K": [-485, -290, -118, null], "900 K": [-536, -341, -159, null]}, "seebeck_coefficient_with_scattering_by_density_of_states_microvolt_per_K": {"300 K": [-347, -164, -41, null], "600 K": [-437, -244, -82, null], "900 K": [-488, -293, -116, null]}, "seebeck_coefficient_by_axis_microvolt_per_K": {"a": {"300 K": [-395, -205, -64, null], "600 K": [-485, -290, -118, null], "900 K": [-537, -342, -160, null]}, "c": {"300 K": [-395, -205, -62, null], "600 K": [-483, -288, -115, null], "900 K": [-532, -338, -154, null]}}, "conductivity_over_relaxation_time_1e18_per_ohm_m_s": {"300 K": [0.064, 0.64, 6.2, null], "600 K": [0.063, 0.63, 6.1, null], "900 K": [0.062, 0.61, 6.0, null]}, "conductivity_over_relaxation_time_by_axis_1e18_per_ohm_m_s": {"a": {"300 K": [0.079, 0.79, 7.7, null], "600 K": [0.078, 0.78, 7.6, null], "900 K": [0.077, 0.76, 7.5, null]}, "c": {"300 K": [0.034, 0.34, 3.3, null], "600 K": [0.033, 0.33, 3.2, null], "900 K": [0.032, 0.32, 3.1, null]}}, "undoped_seebeck_coefficient_microvolt_per_K": {"600 K": -214, "900 K": -156}, "undoped_seebeck_coefficient_with_scattering_by_density_of_states_microvolt_per_K": {"600 K": -619, "900 K": -491}, "undoped_seebeck_coefficient_by_axis_microvolt_per_K": {"a": {"600 K": -226, "900 K": -162}, "c": {"600 K": -161, "900 K": -130}}, "undoped_conductivity_over_relaxation_time_1e18_per_ohm_m_s": {"600 K": 5.5e-05, "900 K": 0.0044}, "undoped_conductivity_over_relaxation_time_by_axis_1e18_per_ohm_m_s": {"a": {"600 K": 6.7e-05, "900 K": 0.0054}, "c": {"600 K": 3e-05, "900 K": 0.0023}}, "undoped_carriers_of_each_sign_per_cm3": {"600 K": 530000000000000.0, "900 K": 4.4e+16}, "fermi_level_above_the_conduction_band_bottom_eV": {"300 K": [-0.05, 0.02, 0.16, null], "600 K": [-0.16, -0.03, 0.15, null], "900 K": [-0.29, -0.11, 0.12, null]}, "conductivity_mass_in_electron_masses": {"300 K": [0.44, 0.44, 0.45, null], "600 K": [0.45, 0.45, 0.46, null], "900 K": [0.46, 0.46, 0.47, null]}, "seebeck_mass_in_electron_masses": {"300 K": [0.47, 0.47, 0.47, null], "600 K": [0.47, 0.47, 0.47, null], "900 K": [0.47, 0.47, 0.48, null]}, "highest_power_factor_over_relaxation_time_1e10_W_per_m_K2_s": {"300 K": 3.1, "600 K": 8.5, "900 K": 15}, "doping_at_that_power_factor_per_cm3": {"300 K": 3e+19, "600 K": 8e+19, "900 K": 1e+20}, "seebeck_coefficient_at_that_power_factor_microvolt_per_K": {"300 K": -131, "600 K": -132, "900 K": -135}, "gap_of_these_bands_eV": 1.14}, "structure": {"origin_choice": 2, "cell": {"a": 3.601, "c": 6.377}, "sites": [["Zr", "2c", 0.25, 0.25, 0.1958], ["O", "2a", 0.75, 0.25, 0], ["S", "2c", 0.25, 0.25, 0.6288]], "relaxed_in": "r²SCAN", "starting_structure": "a calculated one from the Materials Project"}, "ground_state": {"method": "r²SCAN", "program": "dft", "energy_above_hull_meV_per_atom": 29, "magnetic_order": "none"}, "notes_on_the_results": {"notes": ["The bands have a gap of 1.14 eV, against a gap of 1.19 eV without spin–orbit coupling.", "Within 0.3 eV of their bottom, the conduction bands have minima at Γ (one valley).", "The undoped values hang on the gap, and the coefficient above all on the assumption that electrons and holes have the same relaxation time. At 600 and 900 K they hold only for a perfect crystal, since a real one's defects can outnumber so few carriers. At 600 K the coefficient can be tens of μV/K off, since the sums count no state over 18 kT from the Fermi level. At 300 K the gap is too wide for the sums to give them.", "A null Seebeck coefficient at one doping is where the Fermi level would lie over 0.5 eV beyond the gap, which wasn't calculated.", "The remaining notes are on the crystal's structure and ground state.", "The crystal lies 29 meV per atom above another structure of this formula, a measured one (COD 9009070) in space group P2_13."]}, "run_times": {"this_property": ["r²SCAN+SOC single point with band energies, 3 runs (6 atoms, 100 k-points): from 8 s (bands at 43 k-points) to 10 s (bands at 54 k-points) on 4 vCPUs (AMD EPYC), summing to 27 s.", "BoltzTraP2, band interpolation and Boltzmann transport (6 atoms, 5 bands, 103 irreducible k-points): 4 s on 4 vCPUs (AMD EPYC).", "BoltzTraP2, band interpolation and search for valleys (6 atoms, 5 bands, 103 irreducible k-points): 3 s on 4 vCPUs (AMD EPYC).", "Together these used 2.3 vCPU-minutes."]}}